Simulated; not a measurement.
{"formula": "BaAgSF", "space_group": "P4/nmm", "property": "infrared spectrum", "method": {"name": "r²SCAN, from the harmonic vibrations at Γ and the Born charges", "program": "dft", "known_error": "In our tests of r²SCAN on 200 measured infrared and Raman lines of 41 crystals, half of the frequencies were within 1.6% and nine in ten within 7%, soft ones worst, but no intensity was compared with a measurement."}, "notes": ["By symmetry, the optical modes are 2A1g + 2B1g + 4Eg, seen in Raman spectra alone; and 3A2u + 3Eu, seen in infrared spectra alone.", "The lines are at their harmonic, transverse frequencies. Stability away from Γ wasn't calculated. Only some are described one by one, mostly the strongest. Intensities are areas, averaged over directions and for a mole of the formula as it's written. A relative one has the largest as 100. Brackets give the direction of the field that is absorbed. Only the main shares of the kinetic energy are given. A line with no motion named may still stretch bonds.", "The remaining notes are on the crystal's structure and ground state.", "r²SCAN puts Cu's and Ag's filled d levels too high, so such a compound's gap is typically 0.6 to 1.1 eV too narrow, and can close."], "values": {"infrared_active_lines": 6, "strongest_line_cm-1": 127, "its_intensity_km_per_mol": 473, "total_intensity_km_per_mol": 1155, "highest_polar_longitudinal_frequency_cm-1": 353, "lines": [{"frequency_cm-1": 44, "symmetry": "Eu (⊥ c)", "relative_intensity": 3, "raman_active": false, "kinetic_energy": "Ag 62%, Ba 32%"}, {"frequency_cm-1": 86, "symmetry": "A2u (∥ c)", "relative_intensity": 3, "raman_active": false, "kinetic_energy": "Ag 49%, Ba 44%"}, {"frequency_cm-1": 127, "symmetry": "Eu (⊥ c)", "relative_intensity": 100, "raman_active": false, "kinetic_energy": "S 87%", "motion": "stretches Ag–S"}, {"frequency_cm-1": 156, "symmetry": "A2u (∥ c)", "relative_intensity": 51, "raman_active": false, "kinetic_energy": "S 69%", "motion": "stretches Ag–S"}, {"frequency_cm-1": 205, "symmetry": "Eu (⊥ c)", "relative_intensity": 53, "raman_active": false, "kinetic_energy": "F 89%", "motion": "stretches Ba–F"}, {"frequency_cm-1": 293, "symmetry": "A2u (∥ c)", "relative_intensity": 34, "raman_active": false, "kinetic_energy": "F 78%, S 15%", "motion": "stretches Ba–F"}], "all_absorbing_lines_cm-1": [44, 86, 127, 156, 205, 293], "their_relative_intensities": [3, 3, 100, 51, 53, 34]}, "structure": {"origin_choice": 2, "cell": {"a": 4.245, "c": 9.367}, "sites": [["Ag", "2a", 0.75, 0.25, 0], ["Ba", "2c", 0.25, 0.25, 0.3339], ["S", "2c", 0.25, 0.25, 0.8238], ["F", "2b", 0.75, 0.25, 0.5]], "relaxed_in": "r²SCAN", "starting_structure": "a calculated one from the Materials Project"}, "ground_state": {"method": "r²SCAN", "program": "dft", "energy_above_hull_meV_per_atom": 0, "magnetic_order": "none"}, "notes_on_the_results": {"notes": ["The Born charges, as means over directions and each element's atoms, are 0.98 for Ag, 2.94 for Ba, −2.24 for S and −1.69 for F."]}, "run_times": {"this_property": ["r²SCAN DFPT Γ-point phonons, permittivity and Born charges with their ground state (8 atoms, 100 k-points, 400-point k-mesh for the field's response in a reduced basis): 61 s on 16 vCPUs (AMD EPYC)."]}}